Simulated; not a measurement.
{"material": "amorphous Si₆₃Mg₂₇Al₁₀ oxide", "family": "silicate glasses and oxynitrides", "design": {"base": "Si", "second": "Mg", "second_percent": 27, "third": "Al", "third_percent": 10, "fourth": null, "fourth_percent": 0, "nitrogen": 0}, "nominal_atomic_percent": {"Al": 3.73, "Mg": 10.07, "O": 62.69, "Si": 23.51}, "method": "One cell of this glass, which learned potentials quenched from the melt and DFT then relaxed. One cell's values scatter about the glass's. Springs kept the hot anions from pairing. So fast a quench leaves more disorder than a real glass has, and the composition may really crystallise or unmix. VASP then calculated the cells in r²SCAN+rVV10 at one k-point, without spin. A cell counts as relaxed if no force is over 0.15 eV/Å. A learned potential proposes how the ions follow a strain or a field, and directions in which it slides are pinned. That can leave one cell's modulus a fifth too high. The moduli are Voigt's averages, an upper bound. Neighbours are counted within 1.32 times the cation's usual distance to its three nearest anions, and their means are over the cations. The mean bond length averages each kind of bond's median. The formation energy is from the elements' crystals and molecules, whose runs had their own cutoff and k-meshes, with no correction. The electrons' responses are plain r²SCAN's. The spectrum is of independent electrons on a finer mesh, with the empty bands raised by HSE06's shift. Tauc's line is fitted where α is 30,000 to 200,000 per cm, and no gap is given where it ends well below the cells' lowest transitions. The index is at 633 nm, from ε∞ in a finite field, with that spectrum's dispersion.", "check_against_measurements": {"summary": "Against measurements on dense films and bulk glasses of oxides and oxynitrides, this method's mean error, and its root-mean-square error in a change, were: density 1% low and 5% (45 cases); Young's modulus 18% low and 21% (29 cases); index 1% high and 3% (34 cases); dielectric constant κ 3% low and 37% (76 cases); Tauc gap 13% low and 23% (31 cases, and 1 with no value). Over amorphous materials of all sorts, they were 1% high and 2% for 50 bond lengths, and 1% high and 13% for 53 coordination numbers. No formation energy or thermal conductivity was compared.", "properties": {"density": {"bar": "met", "least_change_taken_as_resolved": "12%"}, "Young's modulus": {"bar": "missed, with an error in a change of 21% (23% among films), against a bar of 11% and 64% for predicting no change", "least_change_taken_as_resolved": "26%"}, "refractive index": {"bar": "missed, with an error in a change of 4.1% among films, against a bar of 3.5% and 19% for predicting no change", "least_change_taken_as_resolved": "7%"}, "dielectric constant κ": {"bar": "missed, with an error in a change of 37% (45% among films), against a bar of 15% and 90% for predicting no change", "least_change_taken_as_resolved": "57%"}, "Tauc gap": {"bar": "missed, with an error in a change of 23%, against a bar of 9% and 39% for predicting no change", "least_change_taken_as_resolved": "26%"}, "mean bond length": {"bar": "missed, with an error in a change of 2.7% among films, against a bar of 2% and 22% for predicting no change", "least_change_taken_as_resolved": "4%"}, "mean coordination number": {"bar": "missed, with an error in a change of 13% (15% among films), against a bar of 10% and 69% for predicting no change", "least_change_taken_as_resolved": "17%"}}}, "atoms_in_the_cell": {"Al": 4, "Mg": 10, "O": 64, "Si": 24}, "density_g_per_cm3": 2.558, "youngs_modulus_gpa": 87.92, "mean_coordination": 4.132, "mean_bond_length_angstrom": 1.746, "formation_energy_ev_per_atom": -2.974, "bulk_modulus_gpa": 63.909, "shear_modulus_gpa": 34.594, "failures": [], "structure_from_the_learned_potential": {"cubic_cell_side_angstrom": 11.026, "positions_angstrom": {"Al": [[0.004, 2.261, 4.998], [9.5, 4.661, 3.465], [8.496, 0.498, 0.725], [7.364, 9.028, 5.071]], "Mg": [[10.774, 6.707, 9.126], [3.968, 4.086, 3.988], [4.812, 6.807, 4.928], [0.203, 10.963, 9.273], [7.472, 5.783, 5.097], [3.308, 9.297, 1.501], [4.306, 10.163, 4.26], [9.699, 10.51, 6.628], [2.692, 0.776, 10.714], [1.315, 7.48, 0.402]], "O": [[6.917, 3.072, 10.831], [10.479, 7.815, 3.028], [6.083, 1.588, 2.94], [4.476, 3.936, 10.299], [8.021, 9.43, 6.725], [9.403, 1.879, 1.331], [6.699, 2.736, 6.162], [7.215, 5.263, 9.484], [8.854, 8.643, 1.152], [2.978, 0.603, 5.347], [4.911, 4.217, 7.814], [6.646, 7.497, 4.909], [5.353, 1.543, 9.301], [8.731, 9.261, 4.041], [9.381, 4.198, 10.593], [10.824, 8.287, 10.388], [1.444, 7.369, 7.837], [3.589, 6.191, 9.05], [2.163, 7.779, 2.093], [1.581, 2.887, 5.252], [1.669, 10.212, 3.674], [0.177, 0.508, 5.425], [2.347, 4.044, 8.811], [7.114, 5.123, 6.884], [4.565, 1.767, 0.662], [9.735, 5.924, 4.646], [9.839, 0.895, 7.981], [3.742, 8.652, 8.237], [4.487, 10.337, 10.308], [3.661, 6.656, 6.432], [0.39, 5.825, 10.814], [1.888, 10.642, 1.072], [1.353, 6.737, 4.39], [2.124, 10.448, 9.349], [6.333, 10.132, 8.504], [7.889, 10.853, 2.239], [8.416, 8.844, 9.472], [9.472, 2.693, 6.075], [1.224, 1.779, 9.868], [0.403, 3.558, 1.132], [6.81, 7.472, 8.032], [3.611, 5.886, 3.475], [0.777, 1.391, 2.612], [10.852, 9.524, 7.857], [3.641, 2.508, 2.984], [0.043, 3.23, 8.001], [1.82, 9.478, 6.177], [8.039, 4.007, 4.234], [5.545, 4.903, 5.019], [9.232, 6.283, 8.1], [4.167, 3.023, 5.771], [4.226, 10.869, 2.446], [8.143, 1.262, 4.483], [9.738, 10.682, 10.735], [2.961, 8.355, 10.785], [10.399, 3.118, 3.545], [10.5, 10.262, 2.289], [7.043, 0.266, 10.792], [2.342, 1.855, 7.496], [8.394, 3.045, 8.568], [3.716, 8.342, 4.068], [9.672, 5.272, 1.889], [10.701, 8.064, 5.798], [6.311, 10.376, 4.445]], "Si": [[1.482, 2.71, 8.602], [0.715, 8.566, 6.958], [5.38, 2.624, 10.535], [2.671, 7.183, 3.489], [5.874, 0.032, 9.745], [0.96, 10.832, 2.338], [7.974, 2.703, 5.203], [10.823, 7.14, 4.453], [9.461, 9.064, 10.701], [9.479, 9.045, 2.628], [3.192, 7.18, 7.812], [7.655, 6.057, 8.117], [3.855, 4.611, 8.961], [4.566, 1.436, 2.311], [5.641, 4.015, 6.383], [10.72, 2.425, 2.017], [7.416, 8.961, 8.204], [7.975, 3.907, 9.903], [10.495, 4.788, 0.581], [7.105, 0.445, 3.472], [1.598, 10.725, 5.2], [2.836, 2.166, 5.984], [9.666, 2.458, 7.791], [3.277, 9.38, 9.604]]}}, "structure_relaxed_by_dft": {"cubic_cell_side_angstrom": 10.998, "positions_angstrom": {"Al": [[10.997, 2.26, 4.989], [9.465, 4.64, 3.448], [8.478, 0.505, 0.716], [7.349, 9.001, 5.052]], "Mg": [[10.75, 6.679, 9.099], [3.967, 4.072, 3.98], [4.798, 6.779, 4.909], [0.195, 10.937, 9.25], [7.445, 5.76, 5.077], [3.323, 9.267, 1.489], [4.3, 10.133, 4.265], [9.663, 10.503, 6.611], [2.683, 0.779, 10.68], [1.329, 7.462, 0.38]], "O": [[6.91, 3.074, 10.831], [10.447, 7.783, 3.02], [6.054, 1.599, 2.962], [4.466, 3.943, 10.303], [8.004, 9.405, 6.698], [9.386, 1.88, 1.325], [6.68, 2.71, 6.157], [7.2, 5.267, 9.474], [8.813, 8.611, 1.144], [2.971, 0.598, 5.333], [4.909, 4.201, 7.817], [6.629, 7.472, 4.888], [5.337, 1.569, 9.273], [8.711, 9.252, 4.027], [9.379, 4.186, 10.549], [10.794, 8.258, 10.358], [1.44, 7.355, 7.829], [3.587, 6.189, 9.042], [2.16, 7.761, 2.079], [1.574, 2.888, 5.244], [1.655, 10.164, 3.668], [0.17, 0.51, 5.414], [2.348, 4.035, 8.798], [7.1, 5.096, 6.868], [4.563, 1.76, 0.674], [9.704, 5.893, 4.636], [9.821, 0.904, 7.964], [3.747, 8.633, 8.196], [4.475, 10.335, 10.265], [3.646, 6.612, 6.415], [0.417, 5.806, 10.774], [1.893, 10.607, 1.059], [1.351, 6.697, 4.371], [2.115, 10.429, 9.302], [6.308, 10.123, 8.455], [7.85, 10.836, 2.218], [8.373, 8.819, 9.448], [9.447, 2.694, 6.06], [1.203, 1.774, 9.854], [0.433, 3.543, 1.126], [6.77, 7.455, 7.999], [3.613, 5.864, 3.454], [0.782, 1.378, 2.619], [10.801, 9.504, 7.842], [3.601, 2.494, 2.989], [0.034, 3.252, 7.991], [1.814, 9.453, 6.174], [8.008, 3.985, 4.212], [5.533, 4.883, 5.006], [9.206, 6.286, 8.067], [4.162, 3.011, 5.774], [4.218, 10.833, 2.449], [8.135, 1.245, 4.479], [9.713, 10.653, 10.7], [2.967, 8.34, 10.739], [10.373, 3.108, 3.536], [10.47, 10.228, 2.264], [7.035, 0.282, 10.746], [2.316, 1.843, 7.484], [8.352, 3.04, 8.547], [3.704, 8.315, 4.069], [9.659, 5.252, 1.876], [10.671, 8.037, 5.782], [6.293, 10.347, 4.438]], "Si": [[1.467, 2.712, 8.59], [0.701, 8.548, 6.949], [5.371, 2.63, 10.527], [2.666, 7.157, 3.474], [5.863, 0.054, 9.701], [0.962, 10.791, 2.327], [7.952, 2.689, 5.192], [10.795, 7.107, 4.445], [9.429, 9.036, 10.667], [9.453, 9.012, 2.614], [3.183, 7.158, 7.79], [7.63, 6.047, 8.094], [3.852, 4.607, 8.957], [4.543, 1.431, 2.32], [5.626, 3.995, 6.378], [10.708, 2.418, 2.014], [7.386, 8.941, 8.172], [7.958, 3.905, 9.887], [10.492, 4.77, 0.571], [7.084, 0.447, 3.467], [1.589, 10.693, 5.188], [2.826, 2.159, 5.975], [9.634, 2.469, 7.774], [3.276, 9.369, 9.559]]}}, "run_times": ["melt and quench on the learned potential PET-MAD-S 1.6 (with VASP's single points, to correct its pressure), 6 runs (99 to 102 atoms): 6,797 to 7,326 s each on 4 vCPUs (AMD EPYC).", "r²SCAN+rVV10 relaxation in VASP, 6 runs (99 to 102 atoms): 321 to 586 s each on 16 vCPUs (AMD EPYC).", "r²SCAN response to a field in VASP, 4 runs (99 to 102 atoms): 1,096 to 1,460 s each on 16 vCPUs (AMD EPYC, Intel Xeon).", "r²SCAN response to a field in VASP (again, by damped steps, as the Born charges had missed their sum rule) (99 atoms): 893 s on 16 vCPUs (Intel Xeon).", "r²SCAN+rVV10 force constants in VASP, 4 runs (99 to 102 atoms): 411 to 900 s each on 16 vCPUs (AMD EPYC).", "r²SCAN+rVV10 elastic constants in VASP, 6 runs (99 to 102 atoms): 568 to 1,027 s each on 16 vCPUs (AMD EPYC, Intel Xeon).", "HSE06 levels in VASP, 4 runs (99 to 102 atoms): 145 to 388 s each on 16 vCPUs (AMD EPYC).", "r²SCAN optical spectrum in VASP, 4 runs (99 to 102 atoms): 323 to 569 s each on 16 vCPUs (AMD EPYC, Intel Xeon)."]}